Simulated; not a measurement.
{"formula": "Cs2CrI2Cl2", "space_group": "Cmce", "property": "magnetocrystalline anisotropy and orbital moments", "method": {"name": "r²SCAN with spin–orbit coupling, in the projected form, by second variation, without the spins' canting", "program": "dft", "known_error": "Our tests hardly cover such a crystal, and so don't give its error. r²SCAN has no unique form for spins that can tilt. On 60 random magnets with small cells, in the DFT code but with older PAW data and coarser k-meshes, the spin–orbit part in its multicollinear form, which we trust less, differed from the projected form's by a median of 21%, and had the other sign for 6."}, "notes": ["These values belong to the calculated collinear order, which may well not be the real one, and another order would have others.", "The anisotropy is for 0 K, and includes the dipolar energy. We haven't tested the orbital moments against measurements.", "The remaining notes are on the crystal's structure and ground state.", "In our tests on five chlorides and bromides, the gap in r²SCAN with a U was up to 1.5 eV too narrow.", "r²SCAN+U+rVV10 can choose the wrong magnetic order, or give one to a crystal that really has none."], "caution": "Some of these results are doubtful; see the notes after them.", "structure": {"cell": {"a": 17.841, "b": 7.609, "c": 7.609}, "sites": [["Cs", "8d", 0.3722, 0, 0], ["Cr", "4a", 0, 0, 0], ["I", "8d", 0.1572, 0, 0], ["Cl", "8f", 0, 0.2225, 0.2225]], "relaxed_in": "r²SCAN+U+rVV10 (U = 1 eV on Cr)", "starting_structure": "a calculated one, made by putting other elements into a structure from the Materials Project or the Crystallography Open Database and relaxing it with the learned potential PET-OMat"}, "values": {"anisotropy_constant_MJ_per_m3": 0.0001, "anisotropy_energy_meV_per_magnetic_atom": 0.0001, "hard_axis": "a", "direction_is_clear_of_the_known_error": false, "spin_magnetisation_T": 0.18, "orbital_moments_μB": {"spins along b": {"Cr": 0.008, "I": 0.012}, "spins along c": {"Cr": 0.008, "I": 0.012}}}, "ground_state": {"method": "r²SCAN+U+rVV10", "program": "dft", "energy_above_hull_meV_per_atom": 0, "magnetic_order": "ferromagnetic", "kind_of_order_is_decided_in_this_method": false}, "notes_on_the_results": {"notes": ["These values may be far off, even in sign, since it is an insulator whose Cr has 4 of one spin's d orbitals, and none of the other's, over 80% full.", "Spin–orbit coupling is added to the collinear state by second variation. In r²SCAN the spin moments within atomic spheres are Cr 3.47 μB. This calculation leaves out the U, so its moments and gap differ from the ground state's. Without spin–orbit coupling, and on a rough k-mesh, the gap is about 1.4 eV.", "The easiest direction comes out as b. Spins along c cost 0.0001 meV per magnetic atom more, and along a, the hardest, 0.3817. The barrier between the first two is K = 0.0001 MJ/m³, to within about 0.0002 from the k-points and their smearing. K is too near its error, so which direction is easier isn't settled.", "In meV per magnetic atom, the energy along c less that along b is made of +0.0002 from spin–orbit coupling in second variation and +0.0000 from the dipolar fields between the atoms (without a sample's shape). Half the change in each element's spin–orbit energy is Cs +0.0000, Cr +0.0000, I +0.0001, Cl +0.0000. That splits what two elements cause together equally between them, and would add up to the first part if second order were exact.", "Orbital moments are means over a site's atoms, projected on orthogonalised (Löwdin) atomic orbitals, in second variation, and positive where parallel to the atom's spin.", "The anisotropy field 2|K|/M would be 0.0013 T and the hardness 0.06, but no field, magnetic hardness or energy product is given as a value, since K's sign isn't settled.", "The dipolar part is summed over the spin density of the run without spin–orbit coupling. It leaves out each atom's field on itself, taking an atom to be all the points that lie nearest to it.", "In its projected form, r²SCAN sees the spin density only along the direction that is being tested, so a tilt of the spins away from that direction has no exchange field. Symmetry lets the spins cant when they lie along some of these directions. The projected form leaves out the energy of that canting, which can exceed the whole anisotropy, and reverse its sign. Second variation in the multicollinear form, which includes canting but can also give an ion a false anisotropy, above all one of spin ½, would make the whole energy along c less that along b +0.0001 meV per magnetic atom, in place of +0.0001.", "The finest k-mesh has 216 points, with a smearing of 0.05 eV. The directions are compared by their free energies at that smearing. The PAW data and the cutoff, of 528 eV, are the defaults of the DFT code.", "The remaining notes are on the crystal's structure and ground state.", "The magnetic order is undecided, since the lowest states are too close to rank with confidence.", "The gap depends on the order: in r²SCAN+U+rVV10 and on the same k-points, another state, with opposed spins and no net moment, has a gap that is 0.06 eV wider."]}, "run_times": {"this_property": ["r²SCAN single point (14 atoms, 3×3×3 k-mesh, spin-polarised): 50 s on 4 vCPUs (Intel Xeon).", "NumPy and SciPy, dipolar sum over the spin density: 41 s on 4 vCPUs (Intel Xeon).", "r²SCAN single point with force-theorem magnetic anisotropy, continued from the converged state, 2 runs (14 atoms, 3×3×3 k-mesh, 6×6×6 k-mesh for the non-self-consistent bands, spin-polarised): 6.8 to 11 min each on 4 vCPUs (Intel Xeon).", "Together these used 76 vCPU-minutes."]}}